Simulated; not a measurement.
{"formula": "Ra2AmSnO6", "space_group": "Fm-3m", "property": "band gap", "method": {"name": "HSE06, without phonons or spin–orbit coupling", "program": "our DFT code", "known_error": "We have no test on such magnets, and in our tests on four magnetic dioxides of actinides HSE06 missed the measured gap by 0.3 eV on average."}, "notes": ["The least direct gap is taken within one spin.", "With americium this gap may depend on the code: in our one test, of its diiodide, VASP's was 0.4 eV narrower than our DFT code's.", "HSE06's band edges were sought on its k-mesh, at points where the ground state's bands lie at or near their edges, and where its own levels pointed to a narrower gap. So a place that symmetry doesn't fix is usually taken from those bands, and is only rough.", "HSE06 with spin–orbit coupling isn't set up here for magnets.", "Spin–orbit coupling, which is left out, splits a partly filled f shell, and may change this gap markedly.", "Coordinates of k are in the reciprocal axes of the conventional cell.", "The remaining notes are on the crystal's structure and ground state.", "Nearly all the compounds of Am and Ra from which the hull is built are copies of like elements' compounds, so a missing competing phase is likelier than usual.", "A partly filled 5f shell has several states in r²SCAN, and a calculation can end in one that is up to 0.1 eV per atom above the lowest, with another gap and another ranking of the magnetic orders. In our tests against measurement, r²SCAN bound trivalent americium too weakly, by about 0.8 eV for each Am atom, and tetravalent by 0.4. So it can make americium divalent where it really isn't.", "r²SCAN puts the filled 5f levels of americium too high and the empty ones too low, so the real gap may be much wider than r²SCAN's, as it was by 1.5 to 2 eV in our tests of three dioxides.", "r²SCAN can choose the wrong magnetic order, or give one to a crystal that really has none."], "caution": "The crystal's structure or ground state is in some doubt; see the notes after the results.", "structure": {"cell": {"a": 8.61}, "sites": [["Ra", "8c", 0.25, 0.25, 0.25], ["Am", "4a", 0, 0, 0], ["Sn", "4b", 0.5, 0.5, 0.5], ["O", "24e", 0.2578, 0, 0]], "relaxed_in": "r²SCAN", "starting_structure": "a guess, made by putting other elements into another crystal's structure, with its cell estimated from like compounds, by learned potentials and a fit to DFT's volumes"}, "values": {"band_gap_eV": 2.27, "gap_type": "indirect", "valence_top_at": "Γ", "conduction_bottom_at": "near k = (0.58, 0.54, 0)", "least_direct_gap_eV": 2.61, "least_direct_gap_at": "near k = (0.4, 0.4, 0)", "band_gap_with_spin_orbit_eV": null}, "ground_state": {"method": "r²SCAN", "program": "our DFT code", "energy_above_hull_meV_per_atom": 0, "band_gap_eV": 0.62, "band_gap_with_spin_orbit_eV": 0.61, "magnetic_order": "ferromagnetic"}, "notes_on_the_results": {"notes": ["Both edges belong to the majority spin.", "The remaining notes are on the crystal's structure and ground state.", "The ground state's moments on americium are the spins alone, without the orbital moments that spin–orbit coupling brings. The real moments on americium, and their order, may be quite different, or they may vanish.", "A distortion to a lower symmetry strains the crystal by up to 0.8% and shifts atoms by up to 0.04 Å, which is averaged out in the structure that is given."]}, "run_times": {"this_property": ["Our DFT code, HSE06 single point with band energies, 2 runs (10 atoms, 75 k-points, bands at 5 k-points, spin-polarised): 5.4 to 7.9 min each on 16 vCPUs (Intel Xeon).", "Our DFT code, PBEsol+U single point, 2 runs (10 atoms, 16 k-points, spin-polarised): 4 to 11 s each on 4 vCPUs.", "Our DFT code, PBEsol+U search for the lowest filling of the orbitals (10 atoms, 16 k-points, spin-polarised, light settings): 89 s on 4 vCPUs (Intel Xeon).", "Together these used 3.6 vCPU-hours."]}}